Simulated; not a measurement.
{"formula": "NaCdPO4", "space_group": "Pnma", "property": "relaxed structure and formation energy", "method": {"name": "r²SCAN", "program": "dft", "known_error": "On oxides and halides in our tests, it missed measured formation enthalpies by 0.07 eV per atom and volumes by 1% on average. Its competing phases and elements may have used any of our builds. Put on one zero, their energies agreed within 0.13 meV per atom in nine of ten, but about one magnetic run in fifty ended in another state."}, "notes": ["A learned potential took the relaxation's first steps, and DFT finished it. No distortion of lower symmetry was looked for, except any that an order of spins or orbitals brings, so the crystal may be unstable against one.", "The hull is built from a list of measured and predicted phases of these elements, in the same method. Most of those were relaxed by a learned potential and then loosely by DFT, which in a few left the potential's cell as it was.", "A label such as O1 counts that element's sites, in the structure's order.", "The formation energy is relative to bcc Na, hcp Cd, black P (measured enthalpies usually start from red P or else from white P, which lies higher) and O₂ molecules.", "The gap in r²SCAN is typically 20 to 30% too narrow, by our tests."], "values": {"formation_energy_eV_per_atom": -2.213, "energy_above_hull_meV_per_atom": 0, "cohesive_energy_eV_per_atom": 4.63, "band_gap_eV": 3.75, "gap_is_direct": true, "least_direct_gap_eV": 3.75, "density_g_per_cm3": 4.29, "volume_Å3_per_atom": 12.73, "magnetic_order": "none", "dimensions_of_bonding": 3, "is_polar": false, "nearest_neighbours_Å": {"P–O": 1.53, "Cd–O": 2.23, "Na–O": 2.33}, "neighbours": {"Na": "6 O (2 at 2.33, 2 at 2.40 and 2 at 2.44 Å)", "Cd": "6 O at 2.23 to 2.40 Å", "P": "4 O (1 at 1.53, 1 at 1.54 and 2 at 1.56 Å)", "O1": "1 P at 1.54 Å, 1 Cd at 2.23 Å and 2 Na at 2.33 Å", "O2": "1 P at 1.53 Å, 1 Cd at 2.32 Å and 2 Na at 2.40 Å", "O3": "1 P at 1.56 Å, 2 Cd at 2.27 and 2.40 Å and 1 Na at 2.44 Å"}, "shortest_distances_of_other_pairs_Å": {"Na–Na": 3.26, "Na–Cd": 3.5}, "lowest_mixture_of_other_formulas": [{"formula": "NaCd4(PO4)3", "space_group": "Pnma", "share_of_atoms": 0.714, "formation_energy_eV_per_atom": -2.104, "structure_is_from": "the Materials Project"}, {"formula": "Na3PO4", "space_group": "P-42_1c", "share_of_atoms": 0.286, "formation_energy_eV_per_atom": -2.371, "structure_is_from": "the Materials Project"}], "energy_above_that_mixture_meV_per_atom": -33}, "measured": ["Measured at an unlisted temperature, in space group Pna2_1: a = 10.842 Å, b = 5.051 Å and c = 6.500 Å (Research Laboratory on Engineering Materials, Tokyo Institute of Technology: Report 4, 43, 1979; COD 1527487). The relaxed volume is 0.2% larger. The relaxed crystal is more symmetric than the measured one: its cell's shape differs by strains of up to 0.2%, and its atoms are displaced by up to 0.10 Å.", "Measured on NaCdPO4 (Pna21): volume 12.71 Å³/atom (diffraction)."], "structure": {"cell": {"a": 10.86, "b": 6.512, "c": 5.042}, "sites": [["Na", "4a", 0, 0, 0], ["Cd", "4c", 0.2149, 0.25, 0.4825], ["P", "4c", 0.3975, 0.25, 0.9302], ["O", "4c", 0.0306, 0.25, 0.677], ["O", "4c", 0.3946, 0.25, 0.234], ["O", "8d", 0.1698, 0.5615, 0.3065]], "relaxed_in": "r²SCAN", "before_relaxation": {"source": "a calculated one from the Materials Project", "space_group": "Pnma", "cell": {"a": 11.031, "b": 6.611, "c": 5.12}, "sites": [["Na", "4a", 0, 0, 0], ["Cd", "4c", 0.2145, 0.25, 0.4848], ["P", "4c", 0.397, 0.25, 0.9319], ["O", "4c", 0.0293, 0.25, 0.6752], ["O", "4c", 0.3935, 0.25, 0.2337], ["O", "8d", 0.1699, 0.5632, 0.3082]]}}, "notes_on_the_results": {"notes": ["Through its 6 O, Na shares edges with 2 Na, 2 Cd and 2 P, and corners with 4 Cd and 2 P. Through its 6 O, Cd shares edges with 2 Na and 1 P, and corners with 4 Na, 4 Cd (Cd–O–Cd 128°) and 4 P. Through its 4 O, P shares edges with 2 Na and 1 Cd, and corners with 2 Na and 4 Cd.", "No other structure of this formula was found to lie lower.", "The relaxed crystal is itself among the listed phases, one from the Materials Project, and the Materials Project or the COD lists a sample in its space group.", "No moments survive from a start with parallel spins.", "The band gap is direct, at Γ."]}, "run_times": {"relaxation_and_ground_state": ["The learned potential PET-MAD, first guess at the structure, which DFT may not use (28 atoms): 16 s on 4 vCPUs (AMD EPYC).", "r²SCAN single point (28 atoms, 36 k-points, spin-polarised): 26 s on 4 vCPUs (AMD EPYC).", "r²SCAN single point (28 atoms, 108 k-points): 9 s on 16 vCPUs (AMD EPYC).", "r²SCAN relaxation (28 atoms, 36 k-points, 5 steps): 11 s on 16 vCPUs (AMD EPYC).", "r²SCAN single point with band energies, 2 runs (28 atoms, 36 k-points): 7 s (bands at 15 k-points) and 12 s (bands at 66 k-points) on 16 vCPUs (AMD EPYC).", "r²SCAN single point with band energies (28 atoms, 36 k-points, bands at 7 k-points): 15 s on 4 vCPUs (AMD EPYC).", "Together these used 14 vCPU-minutes."]}}